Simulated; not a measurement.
{"formula": "V5S8", "space_group": "C2/m", "property": "vacancy", "of": {"defect": "S vacancy", "site": ["S", "4i", 0.0141, 0, 0.3186], "charge": 0}, "method": {"name": "r²SCAN supercell, relaxed in a fixed cell", "program": "dft", "known_error": "In 25 pure metals the vacancy's energy was 0.3 eV from the measured one on average and up to 1.1 eV off, and five vacancies other than O's in compounds with a gap were 0.2 to 1.1 eV too low; no alloy or metallic compound was checked, and of magnetic compounds only two oxides, whose O vacancies were 0.3 and 0.9 eV too high."}, "notes": ["It is in an antiferromagnetic supercell of 78 atoms that repeats every 10.5 Å.", "In the compound the chemical potential of S is at most its element's, and wherever it is lower, the vacancy costs less by as much.", "Only the neutral defect was calculated, though in a crystal with a gap a charged one may cost less.", "An element's sites are numbered in the order in which the structure lists them.", "The remaining notes are on the crystal's structure and ground state.", "r²SCAN can choose the wrong magnetic order, or give one to a crystal that really has none."], "caution": "The crystal's structure or ground state is in some doubt; see the notes after the results.", "structure": {"cell": {"a": 11.388, "b": 6.846, "c": 8.058, "beta": 134.02}, "sites": [["V", "2a", 0, 0, 0], ["V", "4h", 0, 0.2804, 0.5], ["V", "4i", 0.2778, 0, 0.0352], ["S", "4i", 0.0141, 0, 0.3186], ["S", "4i", 0.4435, 0, 0.6577], ["S", "8j", 0.21, 0.2457, 0.1675]], "relaxed_in": "r²SCAN", "starting_structure": "a calculated one from the Materials Project"}, "values": {"formation_energy_with_its_atom_put_in_its_element_eV": 2.47, "the_same_with_no_atom_moved_eV": 3.0, "element_as": "orthorhombic S₈ (space group Fddd)", "change_of_net_moment_muB": 0.0}, "ground_state": {"method": "r²SCAN", "program": "dft", "energy_above_hull_meV_per_atom": 0, "magnetic_order": "antiferromagnetic"}, "notes_on_the_results": {"notes": ["Of the sites that DFT relaxed, the cheapest is S1.", "Relaxing moves the nearest atoms: 4 V by 0.20 Å outwards on average.", "The crystal's gap in r²SCAN is 0.16 eV, and the vacancy leaves 1.0 empty states in it, about 0.1 eV above the valence band. Its filled levels lie in the valence band or near it, so any electrons that it frees lie that low, which doesn't rule out a deep donor.", "A learned potential (PET-OMat) gave DFT its first guesses, and found no other low minimum by pushing the atoms around this vacancy. Also relaxed: S2, at the same energy (its largest move is V's 0.50 Å and its shortest new contact is V–V at 3.21 Å); S3 from the undistorted crystal, 0.05 eV higher (its largest move is V's 0.32 Å); S3 from its first guess, 0.14 eV higher (its largest move is V's 0.32 Å); another S3, 0.14 eV higher.", "The remaining notes are on the crystal's structure and ground state.", "Only estimates put some other structures of this formula higher, so one may still be lower. They rest partly on a stored DFT result in the DFT code's r²SCAN+rVV10, shifted by a fit to the scale of the DFT code's r²SCAN, and partly on a structure that a learned potential relaxed, and DFT didn't.", "In its magnetic order, a distortion strains the crystal by up to 0.9% and shifts atoms by up to 0.07 Å, which is averaged out in the structure that is given.", "Calculated moments can open a gap as narrow as this crystal's in one that is really a metal, as r²SCAN's do in TaSe₂, though a real gap may also be wider."]}, "run_times": {"this_property": ["The learned potential PET-OMat, relaxations of a supercell with a vacancy (77 atoms, 4 defect positions): 61 s on 16 vCPUs (Intel Xeon).", "r²SCAN relaxation in a fixed cell, 8 runs (8 k-points, spin-polarised): from 17 min (78 atoms, 5 steps) to 66 min (77 atoms, 12 steps) on 16 vCPUs, summing to 4.7 h.", "r²SCAN single point, 18 runs (spin-polarised): from 24 s (26 atoms, 24 k-points) to 20 min (77 atoms, 36 k-points) on 16 vCPUs, summing to 2.3 h.", "Together these used 112 vCPU-hours.", "Its runs, timed or not, include those on the perfect crystal, but not any shared ones behind its element's energy."]}}